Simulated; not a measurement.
{"material": "amorphous Ta₆₁Si₃₉ oxide", "family": "optical oxide films and glasses", "design": {"base": "Ta", "second": "Si", "second_percent": 39, "third": null, "third_percent": 0, "fourth": null, "fourth_percent": 0}, "nominal_atomic_percent": {"O": 69.74, "Si": 11.8, "Ta": 18.46}, "method": "One cell of this glass, which learned potentials quenched from the melt and DFT then relaxed. One cell's values scatter about the glass's. Springs kept the hot anions from pairing. So fast a quench leaves more disorder than a real glass has, and the composition may really crystallise or unmix. VASP then calculated the cells in r²SCAN+rVV10 at one k-point, without spin. A cell counts as relaxed if no force is over 0.15 eV/Å. A learned potential proposes how the ions follow a strain or a field, and directions in which it slides are pinned. That can leave one cell's modulus a fifth too high. The moduli are Voigt's averages, an upper bound. Neighbours are counted within 1.32 times the cation's usual distance to its three nearest anions, and their means are over the cations. The mean bond length averages each kind of bond's median. The formation energy is from the elements' crystals and molecules, whose runs had their own cutoff and k-meshes, with no correction. The electrons' responses are plain r²SCAN's. The spectrum is of independent electrons on a finer mesh, with the empty bands raised by HSE06's shift. Tauc's line is fitted where α is 30,000 to 200,000 per cm, and no gap is given where it ends well below the cells' lowest transitions. The index is at 633 nm, from ε∞ in a finite field, with that spectrum's dispersion.", "check_against_measurements": {"summary": "Against measurements on dense films and bulk glasses of oxides and oxynitrides, this method's mean error, and its root-mean-square error in a change, were: density 1% low and 5% (45 cases); Young's modulus 18% low and 21% (29 cases); index 1% high and 3% (34 cases); dielectric constant κ 3% low and 37% (76 cases); Tauc gap 13% low and 23% (31 cases, and 1 with no value). Over amorphous materials of all sorts, they were 1% high and 2% for 50 bond lengths, and 1% high and 13% for 53 coordination numbers. No formation energy or thermal conductivity was compared.", "properties": {"density": {"bar": "met", "least_change_taken_as_resolved": "12%"}, "Young's modulus": {"bar": "missed, with an error in a change of 21% (23% among films), against a bar of 11% and 64% for predicting no change", "least_change_taken_as_resolved": "26%"}, "refractive index": {"bar": "missed, with an error in a change of 4.1% among films, against a bar of 3.5% and 19% for predicting no change", "least_change_taken_as_resolved": "7%"}, "dielectric constant κ": {"bar": "missed, with an error in a change of 37% (45% among films), against a bar of 15% and 90% for predicting no change", "least_change_taken_as_resolved": "57%"}, "Tauc gap": {"bar": "missed, with an error in a change of 23%, against a bar of 9% and 39% for predicting no change", "least_change_taken_as_resolved": "26%"}, "mean bond length": {"bar": "missed, with an error in a change of 2.7% among films, against a bar of 2% and 22% for predicting no change", "least_change_taken_as_resolved": "4%"}, "mean coordination number": {"bar": "missed, with an error in a change of 13% (15% among films), against a bar of 10% and 69% for predicting no change", "least_change_taken_as_resolved": "17%"}}}, "atoms_in_the_cell": {"O": 69, "Si": 12, "Ta": 18}, "density_g_per_cm3": 5.579, "youngs_modulus_gpa": 90.903, "mean_coordination": 4.933, "mean_bond_length_angstrom": 1.838, "formation_energy_ev_per_atom": -3.006, "static_dielectric_constant": 11.005, "refractive_index": 1.871, "tauc_gap_ev": 4.864, "bulk_modulus_gpa": 55.27, "shear_modulus_gpa": 37.077, "electronic_dielectric_constant": 3.384, "hse06_gap_between_levels_at_gamma_ev": 4.776, "failures": [], "structure_from_the_learned_potential": {"cubic_cell_side_angstrom": 11.244, "positions_angstrom": {"O": [[4.211, 7.225, 7.829], [8.785, 4.655, 10.523], [8.997, 7.707, 6.788], [6.734, 5.897, 0.895], [4.918, 7.868, 4.955], [7.767, 2.513, 0.562], [2.76, 3.495, 4.969], [1.357, 1.364, 9.684], [2.167, 5.585, 8.071], [1.753, 9.907, 10.07], [5.18, 1.269, 1.998], [7.064, 3.499, 8.799], [2.533, 5.647, 2.022], [0.386, 9.267, 1.458], [8.853, 9.453, 0.095], [2.054, 0.669, 5.26], [6.615, 5.93, 9.554], [7.576, 8.562, 1.952], [0.385, 3.571, 8.257], [4.306, 4.885, 6.585], [0.245, 5.65, 9.869], [3.227, 9.283, 1.217], [2.953, 8.906, 5.885], [5.434, 2.323, 10.504], [6.583, 8.184, 10.72], [1.691, 7.232, 0.15], [2.755, 6.255, 5.032], [4.115, 9.999, 8.561], [0.53, 8.804, 7.194], [2.067, 2.704, 2.657], [3.73, 1.685, 8.64], [11.006, 5.973, 7.256], [9.55, 10.51, 2.518], [9.736, 1.274, 4.233], [3.76, 0.203, 11.095], [4.837, 4.178, 1.234], [8.594, 5.383, 7.963], [0.166, 4.101, 0.884], [7.283, 0.994, 5.396], [5.421, 9.74, 2.923], [10.793, 10.953, 5.928], [0.962, 9.459, 4.26], [10.021, 1.919, 1.754], [3.148, 0.058, 2.834], [7.461, 8.759, 4.882], [4.748, 4.89, 4.0], [10.919, 8.147, 9.768], [8.47, 10.302, 6.764], [10.351, 7.092, 0.752], [9.068, 4.658, 2.116], [4.377, 4.59, 9.0], [2.729, 8.141, 3.233], [0.61, 0.33, 2.741], [6.535, 8.601, 7.338], [10.495, 11.135, 8.948], [5.212, 10.682, 6.199], [6.768, 3.523, 2.701], [9.216, 5.5, 5.386], [4.444, 6.814, 11.106], [4.985, 7.096, 2.417], [6.283, 10.477, 0.536], [9.748, 7.625, 3.245], [9.69, 1.816, 7.278], [11.231, 5.109, 3.526], [4.737, 1.547, 4.703], [10.05, 2.384, 10.301], [7.322, 6.31, 3.512], [1.751, 10.938, 7.741], [5.689, 2.0, 7.107]], "Si": [[3.766, 5.666, 7.917], [7.29, 9.228, 0.446], [6.087, 6.654, 10.882], [0.179, 6.979, 10.786], [10.261, 0.718, 2.792], [3.283, 7.758, 4.722], [0.638, 5.171, 8.365], [7.803, 4.857, 9.253], [9.455, 6.155, 6.871], [5.737, 0.954, 5.878], [7.887, 8.836, 6.465], [3.621, 4.859, 5.134]], "Ta": [[9.108, 0.682, 5.943], [9.78, 8.787, 1.664], [9.373, 5.832, 3.544], [0.357, 9.651, 8.901], [9.425, 3.416, 0.642], [6.288, 8.205, 3.507], [4.606, 10.788, 1.433], [3.251, 7.297, 1.247], [5.956, 2.675, 1.068], [5.953, 5.175, 2.553], [2.894, 0.198, 9.396], [2.971, 1.73, 4.13], [4.697, 9.025, 7.126], [10.972, 1.858, 8.872], [1.673, 9.967, 2.634], [1.222, 4.35, 2.329], [5.232, 2.918, 8.735], [1.194, 10.185, 6.047]]}}, "structure_relaxed_by_dft": {"cubic_cell_side_angstrom": 11.182, "positions_angstrom": {"O": [[4.219, 7.11, 7.659], [8.751, 4.711, 10.541], [8.986, 7.706, 6.784], [6.743, 5.939, 0.921], [4.892, 7.858, 4.947], [7.737, 2.561, 0.587], [2.529, 3.633, 4.523], [1.34, 1.351, 9.715], [2.16, 5.589, 8.154], [1.742, 9.819, 9.97], [4.998, 1.305, 2.053], [7.05, 3.509, 8.83], [2.585, 5.558, 2.073], [0.375, 9.186, 1.392], [8.82, 9.402, 0.058], [1.994, 0.714, 5.175], [6.615, 5.982, 9.513], [7.547, 8.545, 1.937], [0.458, 3.51, 8.156], [4.052, 4.646, 6.521], [0.186, 5.524, 9.851], [3.237, 9.209, 1.184], [2.921, 8.915, 5.827], [5.405, 2.22, 10.464], [6.445, 8.238, 10.708], [1.654, 7.121, 0.186], [2.71, 6.269, 5.037], [4.03, 9.934, 8.45], [0.541, 8.757, 7.137], [2.136, 2.509, 2.397], [3.679, 1.7, 8.531], [10.981, 5.935, 7.223], [9.495, 10.444, 2.51], [9.714, 1.328, 4.18], [3.746, 0.175, 10.994], [4.889, 4.192, 1.175], [8.584, 5.378, 7.967], [0.193, 4.115, 1.05], [7.219, 0.98, 5.236], [5.397, 9.675, 2.872], [10.659, 10.848, 5.814], [0.917, 9.35, 4.217], [9.99, 1.874, 1.682], [3.146, 11.136, 2.862], [7.438, 8.744, 4.878], [4.759, 4.919, 4.016], [10.856, 8.036, 9.71], [8.389, 10.309, 6.773], [10.244, 7.009, 0.766], [8.992, 4.601, 2.188], [4.432, 4.562, 8.93], [2.71, 8.083, 3.19], [0.63, 0.306, 2.715], [6.511, 8.553, 7.329], [10.393, 11.069, 8.948], [5.182, 10.607, 6.097], [6.69, 3.446, 2.76], [9.13, 5.461, 5.408], [4.411, 6.737, 11.028], [4.964, 7.053, 2.412], [6.319, 10.565, 0.566], [9.719, 7.594, 3.268], [9.633, 1.83, 7.22], [0.026, 5.052, 3.605], [4.652, 1.653, 4.762], [10.001, 2.462, 10.204], [7.29, 6.314, 3.526], [1.634, 10.985, 7.669], [5.783, 1.891, 7.136]], "Si": [[3.73, 5.572, 7.845], [7.258, 9.258, 0.445], [6.058, 6.668, 10.847], [0.148, 6.869, 10.75], [10.22, 0.709, 2.758], [3.256, 7.749, 4.691], [0.639, 5.109, 8.344], [7.784, 4.877, 9.258], [9.427, 6.146, 6.864], [5.711, 0.945, 5.827], [7.862, 8.824, 6.463], [3.511, 4.842, 5.015]], "Ta": [[9.032, 0.719, 5.873], [9.711, 8.712, 1.656], [9.411, 5.782, 3.578], [0.307, 9.57, 8.85], [9.435, 3.438, 0.666], [6.29, 8.157, 3.497], [4.588, 10.731, 1.411], [3.239, 7.215, 1.246], [5.927, 2.638, 1.088], [5.986, 5.152, 2.565], [2.849, 0.207, 9.314], [2.957, 1.656, 3.962], [4.677, 8.951, 7.043], [10.918, 1.829, 8.813], [1.644, 9.856, 2.59], [1.337, 4.235, 2.471], [5.243, 2.856, 8.705], [1.156, 10.154, 5.977]]}}, "run_times": ["melt and quench on the learned potential PET-MAD-S 1.6 (with VASP's single points, to correct its pressure), 6 runs (96 to 99 atoms): 4,635 to 9,447 s each on 4 vCPUs (AMD EPYC).", "r²SCAN+rVV10 relaxation in VASP, 6 runs (96 to 99 atoms): 277 to 2,237 s each on 16 vCPUs (AMD EPYC, Intel Xeon).", "r²SCAN response to a field in VASP, 4 runs (96 to 99 atoms): 1,302 to 2,199 s each on 16 vCPUs (AMD EPYC, Intel Xeon).", "r²SCAN+rVV10 force constants in VASP, 4 runs (96 to 99 atoms): 519 to 772 s each on 16 vCPUs (AMD EPYC, Intel Xeon).", "r²SCAN+rVV10 elastic constants in VASP, 6 runs (96 to 99 atoms): 860 to 1,251 s each on 16 vCPUs (AMD EPYC, Intel Xeon).", "HSE06 levels in VASP, 4 runs (96 to 99 atoms): 177 to 342 s each on 16 vCPUs (AMD EPYC, Intel Xeon).", "r²SCAN optical spectrum in VASP, 4 runs (96 to 99 atoms): 544 to 957 s each on 16 vCPUs (AMD EPYC, Intel Xeon).", "r²SCAN response to a field in VASP (again, by damped steps, as the Born charges had missed their sum rule), 2 runs (96 to 99 atoms): 2,467 to 2,967 s each on 16 vCPUs (Intel Xeon)."]}